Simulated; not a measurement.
{"series": "Loss of H from MH2(CF3) as a radical, in the gas", "what_changes": "the central atom, M", "about": "These values are gathered from the members' own records, and the series may have further members that aren't given here. A pair of members is compared in the methods that have both. The methods disagree on it if two put it in opposite orders, each by more than any stated margin, and it's otherwise too close to tell if one is within that margin. Signs are counted likewise. A percentage is null where the mean size is within the margin. Agreement between methods doesn't show that they're right.", "quantities": [{"quantity": "the reaction's enthalpy at 298 K, in kJ/mol", "methods_and_checks": ["Single points, in Gaussian bases, on PBE0-D3(BJ) structures, with shared vibrational and spin–orbit terms. CCSD(T) is in a triple-zeta basis, with MP2's correction to quadruple zeta. A member may never have been made. The check that follows covers only the members that are marked as within it. On 36 measured main-group bond enthalpies (nearly all to H, halogens or alkyls, and none of them to Ga or In), ωB97M-V is off by a mean of 10 kJ/mol (3.1%), and passes the marks that were set beforehand."], "members": [{"member": "BH2(CF3)", "ωB97M-V": 453.0, "PBE0-D3(BJ)": 430.6, "r²SCAN-D4": 427.3, "ωB97M(2)": 449.1, "CCSD(T)": 447.6}, {"member": "AlH2(CF3)", "ωB97M-V": 358.4, "PBE0-D3(BJ)": 332.3, "r²SCAN-D4": 335.8, "ωB97M(2)": 355.1, "CCSD(T)": 354.9}, {"member": "GaH2(CF3)", "ωB97M-V": 336.8, "PBE0-D3(BJ)": 323.1, "r²SCAN-D4": 326.2, "ωB97M(2)": 339.5, "CCSD(T)": 342.2}, {"member": "InH2(CF3)", "ωB97M-V": 300.7, "PBE0-D3(BJ)": 284.0, "r²SCAN-D4": 284.1, "ωB97M(2)": 298.8, "CCSD(T)": 298.4}], "agreement": {"margin": 4.0, "all methods": {"on_each_member's_sign": {"agree": 4, "disagree": 0}, "on_each_pair's_order": {"agree": 6, "disagree": 0}}, "PBE0-D3(BJ) against ωB97M-V": {"on_each_member's_sign": {"agree": 4, "disagree": 0}, "on_each_pair's_order": {"agree": 6, "disagree": 0}, "mean_difference": -19.7, "mean_absolute_difference_as_percent_of_the_mean_size": 5.4, "mean_absolute_difference_in_changes_between_members_as_percent_of_their_mean_size": 9.0}, "r²SCAN-D4 against ωB97M-V": {"on_each_member's_sign": {"agree": 4, "disagree": 0}, "on_each_pair's_order": {"agree": 6, "disagree": 0}, "mean_difference": -18.9, "mean_absolute_difference_as_percent_of_the_mean_size": 5.2, "mean_absolute_difference_in_changes_between_members_as_percent_of_their_mean_size": 10.7}, "ωB97M(2) against ωB97M-V": {"on_each_member's_sign": {"agree": 4, "disagree": 0}, "on_each_pair's_order": {"agree": 6, "disagree": 0}, "mean_difference": -1.6, "mean_absolute_difference_as_percent_of_the_mean_size": 0.8, "mean_absolute_difference_in_changes_between_members_as_percent_of_their_mean_size": 4.4}, "CCSD(T) against ωB97M-V": {"on_each_member's_sign": {"agree": 4, "disagree": 0}, "on_each_pair's_order": {"agree": 6, "disagree": 0}, "mean_difference": -1.45, "mean_absolute_difference_as_percent_of_the_mean_size": 1.1, "mean_absolute_difference_in_changes_between_members_as_percent_of_their_mean_size": 7.0}}}, {"quantity": "the length of the bond that breaks, in Å", "methods_and_checks": ["Relaxed in PBE0-D3(BJ), in the DFT code. On 33 measured gas-phase bond lengths, PBE0-D3(BJ) is off by a mean of 0.009 Å (0.5%), and passes the marks that were set beforehand."], "members": [{"member": "BH2(CF3)", "PBE0-D3(BJ)": 1.187}, {"member": "AlH2(CF3)", "PBE0-D3(BJ)": 1.575}, {"member": "GaH2(CF3)", "PBE0-D3(BJ)": 1.544}, {"member": "InH2(CF3)", "PBE0-D3(BJ)": 1.714}]}]}